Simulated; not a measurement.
{"material": "amorphous Sn₀.₇Si₀.₃O₂ on GaN", "family": "amorphous insulators on GaN and silicon carbide", "design": {"channel": "GaN", "host": "Sn", "guest": "Si", "share": 0.3, "nitrogen": 0}, "what": "one cell of amorphous Sn₀.₇Si₀.₃O₂", "formula": "Sn26O74Si11", "method": "Quenched from the melt with the learned potential PET-MAD, which also gave the vibrations, and relaxed with its cell in r²SCAN (our DFT code). The gap with vibrations is from one snapshot, so its difference from the gap at rest is noisy. A gap is at Γ. It passes over one filled level for every 20 anions, and up to as many empty ones that are spread over fewer than ten atoms. The optical permittivity is from r²SCAN in VASP.", "check_against_measurements": {"summary": "Barriers for holes were compared with 18 photoemission values from three groups, mostly of simple oxides on GaN. A change of insulator within one group's values was 0.63 eV off, against 1.03 eV for predicting no change, but among the metal oxides alone it was hardly better than predicting no change. Barriers for electrons failed the same check (1.6 eV off, no better than no change), and oxynitrides, the interface's own dipole and the other properties are unchecked.", "properties": {"barrier for holes": {"bar": "missed, with an error in a change of 0.63 eV, where 0.5 was allowed and predicting no change gives 1.03", "least_change_taken_as_resolved": "0.65 eV"}}, "failed": {"barrier for electrons": "an error in a change of 1.63 eV, against a bar of 0.50 and 1.60 for predicting no change"}}, "known_limit": "Against 12 measured cases on GaN and SiC, ten of this method's conduction edges were within about 0.8 eV, as often high as low. MgO's was about 3 eV too low, and that of an oxide of Al and Ti 1.5 eV too high. So a change in the barrier for electrons between insulators was no better than predicting none.", "caveats": ["By our own rule, a cell is partly crystallised if its cations' strongest Bragg peak is over half a perfect crystal's. Glassy ones have 0.15 to 0.4 of it, and some lie between.", "The hybrid's gaps of these glasses can miss those of real films by about 2 eV either way. Silica's is 9.9 eV against a measured 8.9 (Afanas'ev and Stesmans, 2000), and MgO's barriers on GaN are 2.3 eV for holes and 0.1 for electrons, against a measured 1.2 and 2.8 (Supardan and colleagues, 2019)."], "quench_ps": 14.4, "partly_crystallised": false, "density_g_cm3": 4.079, "optical_permittivity_zz": 2.81, "gap_ev": {"r2scan": 2.435, "hse06": 3.495, "dielectric_dependent_pbe0": 5.271, "dielectric_dependent_pbe0_with_vibrations": 5.004}, "cations": {"Si": {"anions_around": 4.0, "median_bond_angstrom": 1.627}, "Sn": {"anions_around": 5.0, "median_bond_angstrom": 2.012}}, "largest_force_left_ev_angstrom": 0.028, "structure_from_learned_potential": {"lattice_angstrom": [[12.378, 0.0, 0.0], [0.0, 12.378, 0.0], [0.0, 0.0, 12.378]], "sites_fractional": [["Sn", 0.608, 0.7625, 0.2937], ["O", 0.4184, 0.2794, 0.2946], ["O", 0.9736, 0.4124, 0.3504], ["Sn", 0.7511, 0.028, 0.7605], ["Sn", 0.4193, 0.812, 0.8118], ["Sn", 0.9747, 0.7544, 0.9296], ["O", 0.7324, 0.6743, 0.2124], ["Sn", 0.0989, 0.529, 0.2581], ["Sn", 0.3575, 0.5846, 0.8699], ["O", 0.8322, 0.6689, 0.4494], ["Si", 0.5901, 0.6884, 0.9833], ["O", 0.5253, 0.9006, 0.3249], ["O", 0.3922, 0.88, 0.5213], ["Si", 0.0111, 0.2836, 0.0377], ["Sn", 0.5451, 0.7005, 0.5722], ["Si", 0.4358, 0.3841, 0.2154], ["O", 0.2068, 0.6147, 0.1846], ["O", 0.15, 0.104, 0.793], ["Sn", 0.4488, 0.5366, 0.4149], ["O", 0.5813, 0.5921, 0.3348], ["O", 0.3194, 0.7005, 0.7652], ["O", 0.6316, 0.7765, 0.4569], ["O", 0.5396, 0.7955, 0.7092], ["Sn", 0.7469, 0.1154, 0.1984], ["O", 0.1394, 0.146, 0.5803], ["O", 0.9471, 0.2817, 0.1506], ["Si", 0.0771, 0.3333, 0.3783], ["O", 0.2732, 0.1366, 0.9682], ["O", 0.8771, 0.8001, 0.7908], ["O", 0.2766, 0.7801, 0.0701], ["O", 0.3798, 0.4149, 0.4999], ["O", 0.8705, 0.0269, 0.2486], ["O", 0.5961, 0.0912, 0.2391], ["O", 0.6651, 0.6771, 0.8773], ["Sn", 0.2693, 0.2457, 0.0781], ["Sn", 0.333, 0.0846, 0.8353], ["O", 0.455, 0.1745, 0.8004], ["O", 0.4581, 0.4886, 0.804], ["O", 0.0783, 0.6983, 0.0384], ["O", 0.3746, 0.3593, 0.1008], ["Sn", 0.7401, 0.898, 0.0433], ["O", 0.7407, 0.0573, 0.0504], ["O", 0.1224, 0.3626, 0.4974], ["O", 0.0319, 0.6422, 0.3539], ["Sn", 0.4478, 0.4175, 0.6575], ["Sn", 0.7152, 0.7821, 0.7716], ["O", 0.2939, 0.0228, 0.6841], ["O", 0.8978, 0.0809, 0.7753], ["O", 0.6642, 0.1554, 0.7568], ["O", 0.4157, 0.6817, 0.4741], ["Si", 0.2017, 0.6717, 0.0659], ["O", 0.4172, 0.0774, 0.353], ["O", 0.9583, 0.3763, 0.96], ["Si", 0.3395, 0.1798, 0.3113], ["O", 0.7074, 0.6967, 0.6345], ["O", 0.1352, 0.3213, 0.0547], ["Sn", 0.3729, 0.8306, 0.1851], ["O", 0.7282, 0.8805, 0.2216], ["O", 0.7564, 0.2475, 0.2796], ["O", 0.8004, 0.9217, 0.4225], ["O", 0.8861, 0.8442, 0.0306], ["O", 0.0391, 0.9584, 0.3845], ["O", 0.9555, 0.5434, 0.1758], ["Sn", 0.8657, 0.6342, 0.3024], ["O", 0.0475, 0.9052, 0.871], ["O", 0.5332, 0.5359, 0.5745], ["O", 0.3752, 0.1944, 0.5646], ["O", 0.9214, 0.8062, 0.2925], ["O", 0.2874, 0.8401, 0.3179], ["Sn", 0.0158, 0.0586, 0.8762], ["Sn", 0.8913, 0.5037, 0.0254], ["Sn", 0.0196, 0.8234, 0.7087], ["Sn", 0.7834, 0.7997, 0.5247], ["O", 0.3883, 0.9437, 0.8846], ["O", 0.2467, 0.993, 0.4628], ["Si", 0.1637, 0.0541, 0.6702], ["Sn", 0.038, 0.7999, 0.4182], ["O", 0.0061, 0.1613, 0.9907], ["Si", 0.4999, 0.0111, 0.2642], ["O", 0.701, 0.9187, 0.8704], ["Si", 0.5445, 0.1756, 0.7024], ["O", 0.6133, 0.8034, 0.0423], ["O", 0.245, 0.2015, 0.3996], ["O", 0.7759, 0.4917, 0.3099], ["Si", 0.8363, 0.9115, 0.2979], ["O", 0.9532, 0.8014, 0.561], ["O", 0.1625, 0.386, 0.2879], ["Sn", 0.6508, 0.5263, 0.1958], ["O", 0.4842, 0.7227, 0.199], ["O", 0.7437, 0.9063, 0.6545], ["O", 0.0874, 0.9536, 0.6467], ["O", 0.2959, 0.3663, 0.6888], ["O", 0.1824, 0.7878, 0.4897], ["O", 0.4631, 0.703, 0.9317], ["O", 0.5313, 0.0674, 0.625], ["Sn", 0.3974, 0.0415, 0.5392], ["O", 0.3849, 0.4873, 0.2772], ["O", 0.4267, 0.9789, 0.1588], ["O", 0.2508, 0.5808, 0.9814], ["Sn", 0.2608, 0.3026, 0.5457], ["Sn", 0.8527, 0.3661, 0.2472], ["Si", 0.2828, 0.8614, 0.446], ["O", 0.5932, 0.5812, 0.054], ["O", 0.5638, 0.3945, 0.1983], ["O", 0.879, 0.6229, 0.9322], ["O", 0.5521, 0.2978, 0.6565], ["O", 0.7727, 0.4374, 0.1084], ["O", 0.2743, 0.1491, 0.2029], ["O", 0.0718, 0.7088, 0.8011], ["O", 0.0347, 0.2096, 0.3647], ["Sn", 0.1169, 0.0881, 0.426]]}, "structure_after_r2scan": {"lattice_angstrom": [[12.861, -0.196, 0.206], [-0.196, 11.908, -0.536], [0.206, -0.536, 12.202]], "sites_fractional": [["Sn", 0.6063, 0.7686, 0.2903], ["O", 0.4201, 0.278, 0.2952], ["O", 0.9512, 0.423, 0.3811], ["Sn", 0.7472, 0.0193, 0.7921], ["Sn", 0.4398, 0.7664, 0.8116], ["Sn", 0.9758, 0.7323, 0.9154], ["O", 0.7331, 0.6823, 0.2059], ["Sn", 0.1005, 0.5434, 0.227], ["Sn", 0.2921, 0.5405, 0.7777], ["O", 0.8804, 0.7036, 0.4346], ["Si", 0.5937, 0.6728, 0.9861], ["O", 0.5372, 0.9125, 0.3483], ["O", 0.3606, 0.8945, 0.5245], ["Si", 0.0235, 0.2718, 0.0602], ["Sn", 0.5853, 0.6667, 0.5597], ["Si", 0.4416, 0.3707, 0.2042], ["O", 0.2141, 0.5974, 0.1396], ["O", 0.1164, 0.1513, 0.8126], ["Sn", 0.4492, 0.5361, 0.4027], ["O", 0.5811, 0.5935, 0.3231], ["O", 0.3173, 0.6981, 0.7434], ["O", 0.6556, 0.7675, 0.4518], ["O", 0.5648, 0.7478, 0.7128], ["Sn", 0.7327, 0.1108, 0.2099], ["O", 0.1417, 0.1775, 0.5959], ["O", 0.9667, 0.3078, 0.1751], ["Si", 0.0606, 0.3622, 0.3911], ["O", 0.2771, 0.0989, 0.9643], ["O", 0.8808, 0.7783, 0.7869], ["O", 0.2832, 0.7744, 0.0511], ["O", 0.3615, 0.4353, 0.5085], ["O", 0.8632, 0.0554, 0.2657], ["O", 0.5838, 0.0995, 0.2448], ["O", 0.6823, 0.6594, 0.887], ["Sn", 0.2678, 0.218, 0.0821], ["Sn", 0.3672, 0.0679, 0.8372], ["O", 0.4656, 0.1903, 0.8153], ["O", 0.4359, 0.4885, 0.7461], ["O", 0.0862, 0.6986, 0.018], ["O", 0.3843, 0.3249, 0.0917], ["Sn", 0.7483, 0.8792, 0.0506], ["O", 0.7477, 0.0468, 0.0565], ["O", 0.1137, 0.3962, 0.5074], ["O", 0.0398, 0.6701, 0.3161], ["Sn", 0.4715, 0.3887, 0.6153], ["Sn", 0.7261, 0.7551, 0.7718], ["O", 0.281, 0.0665, 0.7006], ["O", 0.882, 0.0907, 0.8079], ["O", 0.6597, 0.1384, 0.7642], ["O", 0.4453, 0.6772, 0.497], ["Si", 0.2051, 0.6633, 0.027], ["O", 0.4117, 0.0861, 0.3707], ["O", 0.9745, 0.342, 0.9665], ["Si", 0.3364, 0.1824, 0.3208], ["O", 0.7349, 0.6755, 0.6172], ["O", 0.1468, 0.3062, 0.0669], ["Sn", 0.362, 0.8126, 0.184], ["O", 0.7285, 0.8991, 0.2309], ["O", 0.7431, 0.2616, 0.281], ["O", 0.8057, 0.939, 0.4343], ["O", 0.8804, 0.806, 0.0322], ["O", 0.0323, 0.9742, 0.3894], ["O", 0.9565, 0.5458, 0.1589], ["Sn", 0.8713, 0.6569, 0.2753], ["O", 0.033, 0.9069, 0.873], ["O", 0.5602, 0.4946, 0.5237], ["O", 0.3679, 0.2387, 0.5861], ["O", 0.9169, 0.8286, 0.2747], ["O", 0.2736, 0.8304, 0.3194], ["Sn", 0.006, 0.0662, 0.8879], ["Sn", 0.8939, 0.475, 0.013], ["Sn", 0.0235, 0.8337, 0.7102], ["Sn", 0.7922, 0.8128, 0.5292], ["O", 0.4339, 0.9279, 0.846], ["O", 0.2343, 0.0137, 0.4615], ["Si", 0.1539, 0.0931, 0.6948], ["Sn", 0.0197, 0.8128, 0.4199], ["O", 0.0092, 0.1364, 0.0353], ["Si", 0.4973, 0.0104, 0.2812], ["O", 0.7053, 0.8972, 0.8852], ["Si", 0.5519, 0.1717, 0.713], ["O", 0.619, 0.7899, 0.0649], ["O", 0.2469, 0.2206, 0.4122], ["O", 0.7798, 0.5142, 0.3046], ["Si", 0.8363, 0.9324, 0.3054], ["O", 0.9473, 0.8435, 0.574], ["O", 0.1412, 0.4136, 0.297], ["Sn", 0.6589, 0.5178, 0.187], ["O", 0.4728, 0.718, 0.2166], ["O", 0.7395, 0.8971, 0.6712], ["O", 0.0915, 0.9776, 0.6653], ["O", 0.2206, 0.409, 0.7094], ["O", 0.1573, 0.8037, 0.4928], ["O", 0.4788, 0.6898, 0.9372], ["O", 0.506, 0.068, 0.6293], ["Sn", 0.3763, 0.0633, 0.5474], ["O", 0.3848, 0.4814, 0.2652], ["O", 0.4263, 0.9644, 0.1783], ["O", 0.2443, 0.5729, 0.9288], ["Sn", 0.2381, 0.3319, 0.5597], ["Sn", 0.8518, 0.3728, 0.2644], ["Si", 0.2587, 0.8735, 0.4481], ["O", 0.5959, 0.5637, 0.053], ["O", 0.5649, 0.3837, 0.1908], ["O", 0.9034, 0.5792, 0.9056], ["O", 0.5763, 0.2872, 0.6556], ["O", 0.7777, 0.4206, 0.1039], ["O", 0.2711, 0.1358, 0.2144], ["O", 0.0757, 0.7067, 0.7781], ["O", 0.0387, 0.2259, 0.3735], ["Sn", 0.1122, 0.1087, 0.4356]]}, "run_times": ["r²SCAN and HSE06 on the channel's crystal in our DFT code (4 atoms): 11 s on 16 vCPUs (Intel Xeon).", "melt, quench and vibrations of the glass with PET-MAD, 6 runs (111 atoms): 2,125 to 2,832 s each on 4 vCPUs (AMD EPYC).", "r²SCAN relaxation of the glass in our DFT code, 6 runs (111 atoms): 274 to 1,076 s each on 16 vCPUs (AMD EPYC, Intel Xeon).", "levels of the glass in our DFT code, once with HSE06 and twice with dielectric-dependent PBE0, 6 runs (111 atoms): 330 to 627 s each on 16 vCPUs (AMD EPYC, Intel Xeon).", "melt and quench of the insulator on the channel with PET-MAD, 10 runs (297 atoms): 1,332 to 1,778 s each on 16 vCPUs (AMD EPYC).", "r²SCAN relaxation of the stack in our DFT code, 10 runs (387 atoms): 446 to 1,909 s each on 16 vCPUs (AMD EPYC, Intel Xeon)."]}